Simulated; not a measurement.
{"formula": "ZrNb2Tc3", "space_group": "P4/mmm", "property": "orbital make-up of the electronic states", "method": {"name": "r²SCAN, with Löwdin's projections of the states", "program": "our DFT code", "known_error": "In our tests on 61 crystals, our DFT code and VASP agreed within 0.05 eV on a centre and 1 point on a share nine times in ten, but another choice of orbitals often changes a share by 10 to 60% of itself, and typically moves a centre by 0.1 eV, or by 0.3 for an early metal's d and 0.7 for a metal's p."}, "notes": ["Our DFT code projects the states on free atoms' orbitals, made orthogonal by Löwdin's method, and our own script averages over energy, so counts and shares are approximate.", "A shell's centre is the mean energy of the middle 80% of its filled states, over all its element's atoms, and its marks are the means around their 10% and 90% points. Its count includes its share of the bonds, so a formally empty shell has one too.", "Energies are from the Fermi level, and states are counted down to −12 eV, or −17 for Zr 4d and Nb 4d. A shell may have gaps between its marks, so its centre is a mean and needn't be a level. Weight in a distant band can pull a mark far out, and the centre too.", "Densities of states are of both spins, and are converged to about 5%, except beside narrow peaks and in dips. Those at the Fermi level are averaged over about 0.1 eV, so beside a steep edge they take in its tail.", "The rest of the states lies in shells that aren't named, such as most elements' outer s, or in no orbital, as between the atoms. Most metals' empty p shells aren't projected on, so their neighbours' counts and shares take in part of that weight."], "values": {"filled_shells": {"Zr 4d": {"electrons_per_atom": 3.0, "centre_eV": -2.19, "lower_mark_eV": -3.9, "upper_mark_eV": -0.7}, "Nb 4d": {"electrons_per_atom": 4.1, "centre_eV": -2.65, "lower_mark_eV": -4.2, "upper_mark_eV": -0.9}, "Tc 4d": {"electrons_per_atom": 6.2, "centre_eV": -2.22, "lower_mark_eV": -3.9, "upper_mark_eV": -0.7}}, "states_at_the_fermi_level_per_eV_per_atom": 0.4, "mean_states_per_eV_per_atom_in_ranges_from_the_fermi_level": {"−1.5 to 0 eV": 1.13, "−0.3 to 0 eV": 0.71, "0 to 0.3 eV": 0.31, "0 to 1.5 eV": 0.45}, "shares_at_the_fermi_level_percent": {"Tc 4d": 52, "Nb 4d": 19, "Zr 4d": 9, "the rest": 20}, "states_at_the_fermi_level_per_eV_per_atom_of_its_element": {"Zr 4d": 0.22, "Nb 4d": 0.23, "Tc 4d": 0.41}}, "structure": {"cell": {"a": 3.201, "c": 9.666}, "sites": [["Zr", "1a", 0, 0, 0], ["Nb", "2g", 0, 0, 0.3348], ["Tc", "1d", 0.5, 0.5, 0.5], ["Tc", "2h", 0.5, 0.5, 0.1766]], "relaxed_in": "r²SCAN", "starting_structure": "a calculated one from the Open Quantum Materials Database"}, "ground_state": {"method": "r²SCAN", "program": "our DFT code", "energy_above_hull_meV_per_atom": 0, "magnetic_order": "none"}, "notes_on_the_results": {"notes": ["Within 1.5 eV of the Fermi level the density of states, per eV and atom and averaged over about 0.1 eV, is highest (1.74) at −1.35 eV. Within 1.5 eV of the Fermi level it is lowest (0.27) at +0.50 eV."]}, "run_times": {"this_property": ["Our DFT code, r²SCAN single point with density of states (6 atoms, 484 k-points, 2,800-point k-mesh for the density of states): 40 s on 4 vCPUs (Intel Xeon)."]}}